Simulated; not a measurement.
{"formula": "RuAsPo", "space_group": "P2_1/c", "property": "Mössbauer parameters", "of": {"nucleus": "99Ru"}, "method": {"name": "r²SCAN", "program": "dft", "known_error": "In our tests its isomer shifts missed 11 measured ones by 0.06 mm/s on average, of a range of 1.9."}, "notes": ["The parameters are for atoms at rest. Velocities are for the γ ray of 89.4 keV. The coupling is eQVzz, for the excited level's tabulated quadrupole moment Q of +231 mb (Stone, IAEA, INDC(NDS)-0833, 2021).", "The isomer shift is against Ru metal, from the density at the nucleus by a straight line that is fitted to the measured shifts of 11 sites. Four of those are complex ions, which we calculated in salts of our own choice. We haven't compared this nucleus's calculated couplings with measured ones.", "Spin–orbit coupling is left out, which can move the gradients at and beside Po. In our tests it moved some heavy elements' by next to nothing, and Bi's in Bi₂Se₃ by over half.", "The remaining notes are on the crystal's structure and ground state.", "Nearly all the compounds of Po from which the hull is built are copies of like elements' compounds, so a missing competing phase is likelier than usual."], "caution": "The crystal's structure or ground state is in some doubt; see the notes after the results.", "structure": {"cell": {"a": 6.558, "b": 6.448, "c": 6.565, "beta": 113.48}, "sites": [["Ru", "4e", 0.2063, 0.0157, 0.2029], ["As", "4e", 0.1403, 0.1473, 0.8352], ["Po", "4e", 0.3447, 0.6253, 0.1376]], "relaxed_in": "r²SCAN", "starting_structure": "a guess, made by putting other elements into another crystal's structure, with its cell estimated from like compounds, by learned potentials and a fit to DFT's volumes"}, "values": {"sites": {"Ru": {"isomer_shift_mm_per_s": -0.51, "quadrupole_coupling_mm_per_s": 0.32, "Vzz_1e21_V_per_m2": 4.19, "asymmetry": 0.79, "Vzz_axis": "at 47° to its shortest bond (to As)"}}}, "ground_state": {"method": "r²SCAN", "program": "dft", "energy_above_hull_meV_per_atom": 0, "magnetic_order": "none"}, "notes_on_the_results": {"notes": ["By Löwdin's projections, Ru's d orbitals hold 7.49 electrons, and dxy + dx²−y² − (dxz + dyz)/2 − dz² is +0.08, with z along the axis of Vzz. These counts move charge from anions to cations, so they compare only between sites with like neighbours, and to about 0.03 electron. A positive imbalance makes Vzz more positive, but uneven p orbitals, which aren't counted, often outweigh it.", "The remaining notes are on the crystal's structure and ground state.", "Spin–orbit coupling narrows the gap in r²SCAN little, if at all. In our tests on such compounds of Pb, Bi or Po, that gap was typically 20 to 30% narrower than HSE06's, which may itself be too wide."]}, "run_times": {"this_property": ["r²SCAN single point with electric field gradients (12 atoms, 144 k-points): 57 s on 4 vCPUs (Intel Xeon).", "r²SCAN single point (12 atoms, 144 k-points): 77 s on 4 vCPUs (Intel Xeon).", "Together these used 8.9 vCPU-minutes."]}}